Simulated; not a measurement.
{"formula": "Ag2SbBS4", "space_group": "Pmn2_1", "property": "electronic permittivity and Born charges", "method": {"name": "HSE06 perturbation theory, with the ions held, on the structure from r²SCAN", "program": "dft", "known_error": "In our tests of HSE06 on 19 crystals without moments, the electronic permittivity was typically 2% from the measured one, and at worst 35% too low."}, "notes": ["The indices and the reflectance, at normal incidence, hold well below the gap and above the vibrations, and the polarisability is by Clausius and Mossotti's relation. A single permittivity is a mean over directions, and the single index and the reflectance follow from the mean electronic permittivity. The principal indices are listed lowest first, and the birefringence is their spread.", "Tensors have x along a and y in the plane of a and b, and a Born tensor is that of the atom at its site's listed position, with a row for each direction of the field. An element's sites are numbered in the structure's order.", "The structure's stability wasn't tested in HSE06.", "The values leave out spin–orbit coupling.", "The remaining notes are on the crystal's structure and ground state.", "r²SCAN puts Cu's and Ag's filled d levels too high, so such a compound's gap is typically 0.6 to 1.1 eV too narrow, and can close."], "caution": "Some of these results are doubtful; see the notes after them.", "structure": {"cell": {"a": 8.461, "b": 6.434, "c": 6.02}, "sites": [["Ag", "4b", 0.2524, 0.1869, 0], ["Sb", "2a", 0, 0.2893, 0.4675], ["B", "2a", 0, 0.6552, 0.9903], ["S", "2a", 0, 0.371, 0.8803], ["S", "2a", 0, 0.6499, 0.3214], ["S", "4b", 0.1871, 0.8003, 0.9076]], "relaxed_in": "r²SCAN", "starting_structure": "a calculated one from the Alexandria database"}, "values": {"electronic_permittivity": 8.06, "refractive_index": 2.84, "principal_refractive_indices": [2.51, 2.78, 3.186], "birefringence": 0.675, "reflectance_below_the_gap": 0.229, "electronic_polarisability_Å3_per_formula_unit": 27.4, "electronic_permittivity_tensor": [[10.1, 0, 0], [0, 6.3, 0], [0, 0, 7.73]], "born_charges_e": [{"site": "Ag", "mean": 0.96, "tensor": [[0.82, 0.09, 0.11], [0.21, 1.11, -0.07], [0.22, -0.03, 0.95]]}, {"site": "Sb", "mean": 4.23, "tensor": [[7.19, 0, 0], [0, 2.24, -0.03], [0, -0.23, 3.26]]}, {"site": "B", "mean": 1.94, "tensor": [[2.5, 0, 0], [0, 1.4, -0.39], [0, 0.48, 1.91]]}, {"site": "S1", "mean": -1.6, "tensor": [[-1.0, 0, 0], [0, -1.58, -0.45], [0, -0.92, -2.23]]}, {"site": "S2", "mean": -1.56, "tensor": [[-0.77, 0, 0], [0, -1.75, 0.45], [0, 0.32, -2.17]]}, {"site": "S3", "mean": -2.46, "tensor": [[-4.78, -0.54, 0.3], [-0.48, -1.27, 0.22], [0.22, -0.06, -1.34]]}]}, "ground_state": {"method": "r²SCAN", "program": "dft", "energy_above_hull_meV_per_atom": 58, "magnetic_order": "none"}, "notes_on_the_results": {"notes": ["Where the gap without exact exchange is narrow or closed, as it is here, HSE06's electronic permittivity can be far off."]}, "run_times": {"this_property": ["HSE06 single point (16 atoms, 24 k-points): 37 s on 16 vCPUs (Intel Xeon).", "HSE06 DFPT permittivity and Born charges with their ground state (16 atoms, 24 k-points, further k-points of its own for the field's response): 15 min on 32 vCPUs (Intel Xeon).", "Together these used 8.4 vCPU-hours."]}}